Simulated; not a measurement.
{"formula": "ZrMnNi6", "space_group": "P4/mmm", "property": "optical response and colour of a metal", "method": {"name": "r²SCAN", "program": "dft", "known_error": "In our tests on 21 metals, its reflectance near 633 nm missed the measured one by 4 percentage points in the median, but by 19 to 28 in copper, TiN and AuAl₂, and in an earlier test by 38 in VN."}, "notes": ["The spectrum is that of independent particles, without local fields or spin–orbit coupling. The free electrons' damping isn't calculated, but taken as 0.1 eV. The transitions between bands are smeared by 0.1 eV, and their lifetimes, which would smooth peaks and dips, are left out.", "A reflectance is a flat surface's at normal incidence, and the colour is that of its mirror reflection in daylight. They and ε are means over polarisations. The film is free-standing and has that mean ε, and the sunlight is AM1.5G. The sphere is far smaller than the wavelength, and a value for a range is a mean over photon energy. The dip is the lowest clear local minimum from 390 to 750 nm, and its place is only rough.", "These are the figures of the magnetic order that is given, and can change much with that order. The plasma energy and colour can be far off if the moments are false.", "The lowest plasmon is taken as the first energy at which ε₁ rises through zero with an ε₂ under 2, or under 5 if that zero is sharp. The strongest peak of energy loss can lie far higher. Over 8 eV ε₁ often grazes zero, so the plasmon can be many eV wide, and another zero could have counted. Its energy hasn't been tested against measurement.", "The remaining notes are on the crystal's structure and ground state.", "r²SCAN can give a metal moments that are too large, or that the real one lacks, and can choose the wrong order."], "structure": {"cell": {"a": 3.654, "c": 7.232}, "sites": [["Zr", "1a", 0, 0, 0], ["Mn", "1b", 0, 0, 0.5], ["Ni", "1c", 0.5, 0.5, 0], ["Ni", "1d", 0.5, 0.5, 0.5], ["Ni", "4i", 0, 0.5, 0.2622]], "relaxed_in": "r²SCAN", "starting_structure": "a guess, made by putting other elements into a known structure and scaling its cell"}, "values": {"unscreened_plasma_energy_of_free_electrons_eV": 3.52, "least_unscreened_plasma_energy_over_polarisations_eV": 2.33, "polarisation_of_plasmon_and_onset": "across c", "lowest_plasmon_eV": 14.75, "interband_onset_eV": null, "reflectance_percent": {"450 nm": 59, "550 nm": 62, "633 nm": 61, "650 nm": 60}, "permittivity_at_633_nm": {"ε1": 3.2, "ε2": 34}, "dip_in_reflectance": {"wavelength_nm": 480, "reflectance_percent": 59}, "interband_ε2": {"0.5 eV": 32, "0.75 eV": 34, "1 eV": 44, "1.25 eV": 43, "1.5 eV": 36, "2 eV": 33, "3 eV": 22, "5 eV": 7.3}, "colour_CIELAB": {"L*": 82, "a*": -1, "b*": 2, "C*": 2}, "sunlight_absorbed_by_an_opaque_piece_percent": 39, "daylight_through_a_10_nm_film_percent": 14, "width_of_hyperbolic_range_eV": 0.0, "absorption_of_a_small_sphere_in_water_um2_per_um3": {"400 to 700 nm": 9.9, "700 to 1350 nm": 3.3}, "mean_interband_ε2_from_800_to_2500_nm": 38}, "ground_state": {"method": "r²SCAN", "program": "dft", "energy_above_hull_meV_per_atom": 46, "magnetic_order": "ferromagnetic"}, "notes_on_the_results": {"notes": ["The free electrons' plasma energy is 3.52 eV (4.0 across c and 2.3 along c). The plasmon is given for light polarised across c, where the crystal conducts best. That polarisation's ε₁ first rises through zero at 0.62 eV, but with an ε₂ of 29 that is too damped to count as a plasmon. The lowest zero that is sharp, or has little loss, is the plasmon at 14.75 eV.", "Up to 8 eV, the mean ε₂ of the transitions between bands has a local peak of 46 at 1.1 eV. For light polarised across c, the ε₂ of the transitions between bands is already over 1 at 0.3 eV, the lowest energy that is looked at, so no onset is given. A clear window, in which it stays under 1 just above the plasmon, is looked for only where the plasmon lies under 5 eV.", "At 633 nm, depending on the polarisation, it reflects 62% across c and 59% along c, a contrast of 3 points.", "The absorption of a small sphere of it in water has no strong, clear peak between 0.5 and 5 eV, but rises to 73 μm² per μm³ by 5 eV. The sphere's plasmon needs ε₁ near −3.5 and a small ε₂.", "From 0.3 eV, the lowest energy that is looked at, to 0.61 eV, ε₁ is negative for one polarisation and positive for another, and that is the widest of several such stretches. But to count as hyperbolic it has to be larger in size than ε₂ in both, and no such range is 0.05 eV wide. Within that stretch it comes nearest at 0.54 eV, where ε is −16 + 32i across c and 24 + 51i along c."]}, "run_times": {"this_property": ["r²SCAN single point with independent-particle optics (8 atoms, 968 k-points, 484-point k-mesh for the optics, 143 bands, k·p interpolation between the k-points, spin-polarised): 3.9 min on 4 vCPUs (AMD EPYC)."]}}